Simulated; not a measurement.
{"formula": "TiZn2In", "space_group": "P4/mmm", "property": "Bader charges", "method": {"name": "r²SCAN, with Bader's analysis of the density", "program": "our DFT code", "known_error": "In our tests on over 100 crystals, our DFT code's and VASP's mean charges of an element differed by 0.01 e in the median, and by about 0.3 e at most, in perchlorates, where our DFT code's match a calculation with all the electrons."}, "notes": ["A Bader charge is not an oxidation state: in a salt it's usually smaller, and in an alloy it also counts how the atoms share the space.", "Our own script averages the atoms' charges, and gives any maximum of the density on a bond between two like atoms of a non-metal or metalloid to those atoms.", "Electrons between the atoms, as in an electride, count as an atom's unless the density has a maximum there."], "structure": {"cell": {"a": 4.043, "c": 4.03}, "sites": [["Ti", "1a", 0, 0, 0], ["Zn", "2e", 0, 0.5, 0.5], ["In", "1c", 0.5, 0.5, 0]], "relaxed_in": "r²SCAN", "starting_structure": "a calculated one from the Open Quantum Materials Database"}, "values": {"mean_charges_e": {"Ti": 1.18, "Zn": -0.39, "In": -0.4}, "mean_basin_volumes_Å3": {"Ti": 11.9, "Zn": 16.6, "In": 20.8}}, "ground_state": {"method": "r²SCAN", "program": "our DFT code", "energy_above_hull_meV_per_atom": 0, "magnetic_order": "none"}, "run_times": {"this_property": ["Our DFT code, r²SCAN single point with Bader charges (4 atoms, 3,168 k-points): 21 s on 4 vCPUs (AMD EPYC)."]}}